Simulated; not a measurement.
{"formula": "CuGaO2", "space_group": "R-3m", "property": "relaxed structure and ground state", "method": {"name": "optB86b-vdW", "program": "VASP 6.6.1", "in_general": "The crystal is relaxed with density functional theory in VASP, a plane-wave PAW code, using optB86b-vdW, a nonlocal van der Waals functional, with spin. DFT starts from a learned potential's guess (PET-MAD or PET-OMat) where that lies near the starting structure, and from the starting structure too where the guess goes far. A few collinear magnetic orders are tried wherever a moment survives, and the relaxation keeps the starting symmetry unless such an order lowers it. All this is at 0 K, for perfectly ordered crystals, without zero-point energy, spin–orbit coupling or a Hubbard U. VASP gives the energies, forces and stresses, and our own optimiser moves the atoms and the cell, with the stress corrected for the finite cutoff."}, "structure": {"cell": {"a": 2.992, "c": 17.263}, "sites": [["Cu", "3a", 0, 0, 0], ["Ga", "3b", 0, 0, 0.5], ["O", "6c", 0, 0, 0.1077]], "relaxed_in": "optB86b-vdW", "starting_structure": "a calculated one from the Materials Project", "before_relaxation": {"space_group": "R-3m", "cell": {"a": 2.971, "c": 17.187}, "sites": [["Cu", "3a", 0, 0, 0], ["Ga", "3b", 0, 0, 0.5], ["O", "6c", 0, 0, 0.1078]]}}, "values": {"volume_Å3_per_atom": 11.15, "density_g_per_cm3": 6.15, "formation_energy_eV_per_atom": -1.443, "band_gap_eV": 0.91, "least_direct_gap_eV": 1.62, "magnetic_order": "none"}, "notes_on_the_results": {"notes": ["Relaxed CuGaO₂: space group R-3m, 4 atoms in the primitive cell, 11.15 Å³ per atom, 6.15 g/cm³", "Neighbours: Cu has 2 O at 1.86 Å (180° apart). Ga has 6 O at 2.00 Å [GaO₆ octahedron, angles 83 to 97°]. O has 1 Cu at 1.86 Å and 3 Ga at 2.00 Å. The shortest Cu–Cu distance is 2.99 Å, Ga–Ga 2.99 Å and Cu–Ga 3.36 Å.", "Formation energy: −1.443 eV per atom, from fcc Cu (space group Fm-3m), α-Ga (space group Cmce) and O₂ molecules.", "Magnetism: no moments. No lower state came from starting with parallel or opposed spins.", "Band gap (optB86b-vdW): 0.91 eV, indirect, from the zone-boundary point k = (0, 0.5, 1) to Γ. The least direct gap is 1.62 eV, at Γ. Here k is in the reciprocal axes of the conventional cell."]}, "run_times": {"this_calculation": ["The learned potential PET-MAD, first guess at the structure, which DFT may not use (4 atoms): 10 s on 4 vCPUs (AMD EPYC).", "VASP, optB86b-vdW single point, 5 runs: from 14 s (4 atoms, 108 k-points, spin-polarised, light settings) to 64 s (8 atoms, 128 k-points, spin-polarised, light settings) on 16 vCPUs, summing to 2.4 min.", "The learned potential PET-OMat, finite-difference Hessian to precondition DFT's relaxation (4 atoms): 11 s on 4 vCPUs (AMD EPYC).", "VASP, optB86b-vdW relaxation (4 atoms, 256 k-points, 3 steps): 59 s on 16 vCPUs (Intel Xeon).", "VASP, optB86b-vdW single point with band energies (4 atoms, 500 k-points, bands at 340 k-points): 61 s on 16 vCPUs (Intel Xeon).", "Together these used 72 vCPU-minutes."]}}